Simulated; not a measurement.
{"property": "binding energies and charge levels of a defect pair", "host": "α-quartz SiO₂", "formula": "SiO2", "space_group": "P3_221", "defect": "S on a site of O next to an interstitial Li", "symbol": "S_O–Li_i", "method": "The defects' values and the gaps are calculated by DFT, and not measured. The main ones are the hybrid HSE06's, with PBE0's and r²SCAN's beside them where those were obtained. The program is the DFT code, a plane-wave PAW code, at 420 eV, with one mean-value k-point in each supercell. In every functional the cell is held at r²SCAN's lattice, and the host's sites and the distances between them are r²SCAN's. At each charge r²SCAN relaxed many starts in the small cell (sites, bonds made or broken, spins and random moves), and the best of those in the main cell. HSE06 then relaxed the best few at the charges that might be stable, with further starts where a carrier might settle on one atom. PBE0, whose gap is wider, relaxed HSE06's lowest states again. Charged cells have Kumagai and Oba's correction (Phys. Rev. B 89, 195205), by our own code, with the static permittivity. Band edges are the perfect crystal's in the same functional, a hybrid's from a coarse mesh plus r²SCAN's change to a fine one, and they aren't shifted to the measured gap. As a check of the size, r²SCAN's lowest structures were relaxed again in the large cell. There is no spin–orbit coupling, dispersion term or vibrational energy. Each run's spin is collinear and fixed. Open shells with no net spin were tried only on dangling bonds in a covalent crystal, or where some moments had turned over by themselves. Holes on separate anions were mostly tried only with parallel spins, so their net spin is undecided.", "known_error": "Against 60 measured levels of pairs, most of them in Si and none a deep one in an oxide, this method's HSE06 missed by 0.09 eV on average and by at most 0.42, so close levels or spins may be in the wrong order, and 14 of the 60 came out metastable or at or beyond a band's edge. Against 18 measured binding energies HSE06 missed by 0.21 eV on average and by at most 0.74, nearly always binding too strongly. Other functionals' values weren't checked against measurements. Levels in wide-gap oxides and nitrides are probably less sure, since they move with the share of exact exchange. The large cell moved about 95% of r²SCAN's levels and bindings by 0.09 eV or less, though it tends to move a layered host's further. Searching 61 defects again, with three times the random moves, found a lower state in HSE06 for 5 of them, by 0.2 to 0.5 eV, and at 7 of 183 stable charges.", "definitions": "The two parts are nearest neighbours of their kinds of site, and an interstitial lies beside its partner or on an atom beside it. A binding energy is the separate parts' energy less the pair's, so it's positive where they attract. At a fixed charge the parts share it in the cheapest way that their counted states allow, which may leave a hole (h⁺) or an electron (e⁻) to the crystal. At a given Fermi level each has its own stable charge, and electrons come and go at that level. A neutral defect is the lowest of its neutral state and its charged ones with their carriers given to the crystal, at the band's edge or self-trapped. Each charge has the lowest sites, shape and spin that were found for it, so a level may join states on unlike sites. Levels are thermodynamic. Stable charges, structures and unlabelled values are HSE06's. A level at or just beyond an edge is of a localised state, and may lie inside the real gap, above all where HSE06's is too narrow. Another functional's values are for the same charges, from its own valence band, and may lie outside its own gap. They're left out where no such state was obtained in it, or its lowest isn't counted. A state isn't counted if a carrier has over 30% of its weight spread on the far half of the atoms, so shallow, hydrogen-like levels are missing, and such a donor or acceptor shows as charged across the gap. Nor is one in which the host breaks down at an extreme charge, by joining its anions with more holes than the parts bring or by further atoms leaving their sites, though most that have a milder charge's shape do count, as do most pairs with v_O at +2. Such states weren't searched in full. A state's energy is its cell's less the perfect cell's, with its electrons exchanged at the valence band's top and no reservoir for its atoms. Its nearest atoms are in Å from its middle. An atom's moment is the spin in its share of the cell, which can be a neighbour's dangling bond's. A small v is a vacancy.", "notes_with_values_in_HSE06_unless_they_name_another_method": ["Some of these results are doubtful; see the notes after them."], "band_gap_eV": {"HSE06": 7.78, "PBE0": 8.55, "r2SCAN": 6.6}, "binding_energies": {"at_fixed_charge": [{"reaction": "S_O(0) + Li_i(+1) → S_O–Li_i(+1)", "binding_eV": {"HSE06": -0.51, "PBE0": -0.51, "r2SCAN": -0.51}}, {"reaction": "S_O(0) + Li_i(-1) → S_O–Li_i(-1)", "binding_eV": {"HSE06": 0.73, "PBE0": 0.73, "r2SCAN": 0.71, "r2SCAN_in_the_large_cell": 0.74}}], "by_fermi_level_in_HSE06": [{"fermi_level": "the valence band's top", "reaction": "S_O(+2) + Li_i(+1) + 2 e⁻ → S_O–Li_i(+1)", "doubt": "Undecided, since in HSE06 it would move by -0.8 eV with the rearranged states that aren't counted.", "binding_eV": {"HSE06": -2.1}}, {"fermi_level": "mid-gap", "reaction": "S_O(0) + Li_i(+1) → S_O–Li_i(+1)", "binding_eV": {"HSE06": -0.51}}, {"fermi_level": "the conduction band's bottom", "reaction": "S_O(0) + Li_i(-1) → S_O–Li_i(-1)", "binding_eV": {"HSE06": 0.73}}], "between_neutral_defects_in_HSE06": {"binding_eV": {"HSE06": 0.06}, "with_their_carriers_in_the_crystal": []}}, "stable_charges_in_HSE06": [1, -1], "charge_transition_levels": [{"transition": "(+1/-1)", "above_valence_band_eV": {"HSE06": 6.15, "PBE0": 6.54, "r2SCAN": 5.28}, "below_conduction_band_in_HSE06_eV": 1.64}], "levels_of_metastable_charges_between": [{"transition": "(+1/0)", "above_valence_band_eV": {"HSE06": 6.86, "r2SCAN": 5.87}, "below_conduction_band_in_HSE06_eV": 0.92}, {"transition": "(0/-1)", "above_valence_band_eV": {"HSE06": 5.43, "r2SCAN": 4.69}, "below_conduction_band_in_HSE06_eV": 2.35}], "parts_alone": {"S_O": {"stable_charges_in_HSE06": [2, 1, 0], "charge_transition_levels": [{"transition": "(+2/+1)", "above_valence_band_eV": {"HSE06": 0.05, "PBE0": 0.44, "r2SCAN": -0.95, "r2SCAN_in_the_large_cell": -1.18}, "below_conduction_band_in_HSE06_eV": 7.74}, {"transition": "(+1/0)", "above_valence_band_eV": {"HSE06": 1.55, "PBE0": 1.94, "r2SCAN": 0.78, "r2SCAN_in_the_large_cell": 0.77}, "below_conduction_band_in_HSE06_eV": 6.23}], "levels_at_or_just_beyond_an_edge_in_HSE06": [{"transition": "(0/-1)", "above_valence_band_eV": {"HSE06": 8.1, "PBE0": 8.5, "r2SCAN": 7.15, "r2SCAN_in_the_large_cell": 7.15}, "below_conduction_band_in_HSE06_eV": -0.31, "below_conduction_band_in_PBE0_eV": 0.05}]}, "Li_i": {"stable_charges_in_HSE06": [1, -1], "charge_transition_levels": [{"transition": "(+1/-1)", "above_valence_band_eV": {"HSE06": 6.76, "PBE0": 7.16, "r2SCAN": 5.89, "r2SCAN_in_the_large_cell": 5.89}, "below_conduction_band_in_HSE06_eV": 1.02}], "levels_of_metastable_charges_between": [{"transition": "(+1/0)", "above_valence_band_eV": {"HSE06": 7.43, "r2SCAN": 6.48}, "below_conduction_band_in_HSE06_eV": 0.35}, {"transition": "(0/-1)", "above_valence_band_eV": {"HSE06": 6.1, "r2SCAN": 5.29}, "below_conduction_band_in_HSE06_eV": 1.69}]}}, "states": [{"method": "HSE06", "charge": 1, "stable_for_fermi_levels_eV": [0.0, 6.15], "net_spin_μB": 0, "structure": "One S lies 0.51 Å from a 2-fold site of O, with 2 Si at 2.09 to 2.10 Å and 1 Li at 2.25 Å. One Li lies between the sites, with 3 O at 1.90 to 2.01 Å, 1 S at 2.25 Å and 2 Si at 2.44 to 2.60 Å. Those two atoms are 2.25 Å apart.", "energy_eV": {"HSE06": -543.459}, "of_which_Kumagai_Oba_correction_eV": 0.476, "nearest_atoms": ["S 0.61 0.91 0.25", "Li -0.61 -0.91 -0.25", "O 0.13 -2.63 -0.54", "O -1.86 -0.09 1.08", "O -1.68 -1.51 -1.84", "Si -1.38 1.41 0.63", "Si 1.58 1.60 -1.49"]}, {"method": "HSE06", "charge": 0, "stable_for_fermi_levels_eV": null, "net_spin_μB": 1, "structure": "One Si lies between the sites, with 3 O at 1.58 to 1.66 Å and 1 Li at 2.61 Å. One S lies 0.58 Å from a 2-fold site of O, with 1 Si at 2.01 Å and 1 Li at 2.19 Å. One Li lies between the sites, with 3 O at 1.91 to 2.09 Å, 1 S at 2.19 Å and 1 Si at 2.61 Å. A 4-fold site of Si is empty, 1.33 Å from the Si, 1.81 Å from the S and 1.69 Å from the Li. Its largest moments, in μB, are 0.62 on Si.", "energy_eV": {"HSE06": -536.596}, "of_which_Kumagai_Oba_correction_eV": 0}, {"method": "HSE06", "charge": -1, "stable_for_fermi_levels_eV": [6.15, 7.78], "net_spin_μB": 0, "structure": "One Si lies between the sites, with 3 O at 1.63 to 1.73 Å. One S lies 0.62 Å from a 2-fold site of O, with 1 Si at 2.00 Å and 1 Li at 2.20 Å. One Li lies between the sites, with 3 O at 1.93 to 2.02 Å and 1 S at 2.20 Å. A 4-fold site of Si is empty, 1.79 Å from the Si, 1.85 Å from the S and 1.48 Å from the Li.", "energy_eV": {"HSE06": -531.164}, "of_which_Kumagai_Oba_correction_eV": 0.203, "nearest_atoms": ["Si -1.53 0.87 0.78", "S 1.76 -0.30 -0.11", "Li -0.25 -0.86 -0.78", "O -0.15 1.57 1.29", "O -1.29 0.78 -0.93", "O -1.12 -0.81 0.94", "Si 2.66 0.51 -1.70", "O -0.56 -2.26 -2.20", "O -2.63 -0.86 3.04"], "next_state_found": {"method": "HSE06", "higher_by_eV": {"HSE06": 0.05}, "net_spin_μB": 0, "structure": "One Si lies between the sites, with 3 O at 1.66 to 1.71 Å and 1 Li at 2.62 Å. One S lies 0.62 Å from a 2-fold site of O, with 1 Si at 1.98 Å and 1 Li at 2.28 Å. One Li lies between the sites, with 3 O at 1.90 to 2.05 Å, 1 S at 2.28 Å and 2 Si at 2.60 to 2.62 Å. A 4-fold site of Si is empty, 1.85 Å from the Si, 1.79 Å from the S and 1.48 Å from the Li."}}], "search": {"charges_tried": [-3, -2, -1, 0, 1, 2, 3], "r2SCAN_relaxations_in_the_small_cell": 343, "r2SCAN_relaxations_in_the_main_cell": 36, "HSE06_relaxations": 16}, "host_crystal": {"lattice": "relaxed in r²SCAN", "primitive_cell_Å": ["4.9208 0.0000 0.0000", "-2.4604 4.2615 0.0000", "0.0000 0.0000 5.4165"], "atoms_Å": ["Si 2.3079 0.0000 3.6110", "Si -1.1539 1.9987 1.8055", "Si 1.3064 2.2628 0.0000", "O -1.0889 3.1153 2.9720", "O 0.3069 1.7608 1.1665", "O 0.7820 3.6469 4.7775", "O 3.2424 0.6146 2.4444", "O 1.3715 1.1462 4.2499", "O 2.7673 2.5007 0.6389"], "static_permittivity_in_r2SCAN_xx_yy_zz": [4.4, 4.4, 4.6], "supercells": {"small": {"atoms": 72, "nearest_image_Å": 10.1}, "main": {"atoms": 144, "nearest_image_Å": 13, "matrix": [[-2, 1, 0], [-2, -3, 0], [2, 1, 2]], "k_point": [0.23, -0.23, -0.25]}, "large": {"atoms": 288, "nearest_image_Å": 16.9}}}, "notes_on_the_results": {"notes_with_values_in_HSE06_unless_they_name_another_method": ["S_O–Li_i(+1) was, in r²SCAN, 0.53 eV lower with its parts further apart, which isn't counted.", "S_O–Li_i(0) has more of the host's atoms off their sites than at +1, so its further carriers may be held by the rearranged host as much as by the defect.", "S_O–Li_i(-1) has more of the host's atoms off their sites than at +1, so its further carriers may be held by the rearranged host as much as by the defect.", "No state of S_O–Li_i(+2) was found, as each relaxation that ended had changed it into other defects or distorted the whole cell.", "S_O(+2) moves, in r²SCAN, by +0.23 eV in the large cell, so its energy isn't converged with the size.", "As the cell gives it, S_O would also take the charge -2 within 0.3 eV of the conduction band. That isn't counted, as those electrons may be the host's own, and so may those of any level as near to that band.", "S_O(-2) has a state in which atoms of the host have left their sites to take the further electrons, which isn't counted. It would lie under the more positive charges for a Fermi level above 7.66 eV.", "S_O(+2) has a state in which atoms of the host have joined or left their sites, which isn't counted, whether the host or a guest holds the further holes. It would lie under the less positive charges for a Fermi level below 0.45 eV. The state that is given lies 0.40 eV above it.", "S_O(+3) has a state in which atoms of the host have joined or left their sites, which isn't counted, whether the host or a guest holds the further holes. It would lie under the less positive charges for a Fermi level below 0.45 eV.", "S_O(+4) has a state in which atoms of the host have joined or left their sites, which isn't counted, whether the host or a guest holds the further holes. It would lie under the less positive charges for a Fermi level below 0.17 eV.", "Li_i(-1) has more of the host's atoms off their sites than at +1, so its further carriers may be held by the rearranged host as much as by the defect."]}, "run_times": ["search of many r²SCAN relaxations, four at a time, in the small cell, 10 runs (72 to 73 atoms): 322 to 1,385 s each on 16 vCPUs (AMD EPYC).", "r²SCAN relaxation, in the main cell, 37 runs: 29 to 292 s each on 8 vCPUs (AMD EPYC, Intel Xeon).", "HSE06 band edges, in the primitive cell (9 atoms): 14 s on 32 vCPUs (AMD EPYC).", "r²SCAN band edges, in the primitive cell, 2 runs (9 atoms): 5 to 16 s each on 32 vCPUs (AMD EPYC).", "HSE06 relaxation, in the main cell, 17 runs: 5 to 22 s each on one H100.", "r²SCAN relaxation, in the large cell: 27 s on 32 vCPUs (AMD EPYC).", "r²SCAN relaxation, in the large cell, 2 runs: 7 to 10 s each on one H100.", "PBE0 relaxation, in the main cell, 3 runs: 5 to 6 s each on one H100.", "PBE0 band edges, in the primitive cell (9 atoms): 12 s on 32 vCPUs (AMD EPYC)."]}